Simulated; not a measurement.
{"formula": "Tl2UI4Br2", "space_group": "C2/m", "property": "magnetic ground state among collinear orders", "method": {"name": "r²SCAN+U (U = 1 eV on uranium)", "program": "dft", "known_error": "On oxides and halides of Ce and uranium we have tested it on only two measured magnets, which are too few to give its error."}, "notes": ["The moments are spins alone, and a site's is that within a sphere whose radius is about 0.4 of its atom's shortest bond.", "The values with spin–orbit coupling rest on a further run, with no atom moved and the spins started along c. All the others leave it out. A small change in an actinide's spin doesn't show that the coupling matters little.", "The moments on uranium are the spins alone, without the orbital moment, which opposes the spin and is usually as large or larger. The real moments on uranium, and their order, may be quite different, or they may vanish.", "In our tests on UO₂, CeO₂ and CeF₃, the gap in r²SCAN+U was about 1 to 3 eV too narrow (against the measured gaps in Chen and Kaltsoyannis, J. Phys. Chem. C 126, 11426, 2022; Lukens et al., Chemical Science, 2023; and Itoh et al., Journal of Luminescence, 2009).", "With spin–orbit coupling a gap in r²SCAN+U is usually too narrow, so it needn't be nearer the real one than the gap without."], "caution": "Some of these results are doubtful; see the notes after them.", "values": {"magnetic_order": "ferromagnetic", "kind_of_order_is_decided_in_this_method": false, "net_moment_μB_per_formula_unit": 2.0, "magnetisation_T": 0.061, "site_moments_μB": {"U": 1.98, "Br": -0.04}, "with_spin_orbit": {"sizes_of_spin_moments_μB": {"U": 1.87}, "net_spin_moment_μB_per_formula_unit": 1.91}, "without_it_on_the_same_k_points": {"sizes_of_spin_moments_μB": {"U": 1.98}, "net_spin_moment_μB_per_formula_unit": 2.0}, "list_of_orders": [{"order": "spins opposed in half of the U–U pairs at 7.92 Å and half at 8.19 Å", "energy_meV_per_magnetic_atom": -0.3}, {"order": "spins opposed in all of the U–U pairs at 7.92 Å and all at 8.19 Å", "energy_meV_per_magnetic_atom": -0.2}, {"order": "spins opposed in none of the U–U pairs at 7.92 Å and all at 8.19 Å", "energy_meV_per_magnetic_atom": -0.1}, {"order": "parallel spins", "energy_meV_per_magnetic_atom": 0}]}, "structure": {"cell": {"a": 13.484, "b": 8.315, "c": 8.302, "beta": 125.2}, "sites": [["Tl", "4i", 0.2346, 0, 0.7128], ["U", "2a", 0, 0, 0], ["I", "8j", 0.0527, 0.2535, 0.3044], ["Br", "4i", 0.2406, 0, 0.1403]], "relaxed_in": "r²SCAN+U (U = 1 eV on uranium)", "starting_structure": "a calculated one from the Alexandria database"}, "ground_state": {"method": "r²SCAN+U", "program": "dft", "energy_above_hull_meV_per_atom": 20}, "notes_on_the_results": {"notes": ["By their coarse meshes of k-points, the list's energies can be several meV off.", "The magnetic order is undecided, since the lowest states are too close to rank with confidence. One of them has opposed spins and no net moment, and the values are for another. The spins lie 7.9 Å or more apart and hardly couple, so they would be paramagnetic at all but the lowest temperatures.", "No state is clearly lower than this one, of those found from six collinear starts. The list's distances and energies, per U, are from rougher runs with fewer k-points, on the structure relaxed from parallel spins. With the full k-points, and relaxed only where that promised a gain, the best other state lies 0.2 meV per U lower. That is so slight that parallel spins are shown by convention. The gap depends on the order: in r²SCAN+U and on the same k-points, another state, with opposed spins and no net moment, has a gap that is 0.12 eV wider. The list leaves out further states, from +0.1 up.", "The electrons with a U may settle in several states, and this is the lowest that a search found in this cell."]}}